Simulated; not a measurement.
{"formula": "RbMnZrS3", "space_group": "Cmcm", "property": "band gap", "method": {"name": "HSE06, without phonons or spin–orbit coupling", "program": "dft", "known_error": "In our tests HSE06 and r²SCAN disagreed on which magnets are half-metals, as on Co₂MnSi and Co₂FeSi, and we have no test of one spin's gap against measurement."}, "notes": ["HSE06 exaggerates a metal's splitting of the spins, and can make a half-metal of one that really has no such gap, or no moments.", "The calculation keeps the crystal's symmetry, so it could miss a gap that needs orbitals or charges to order, or atoms to pair.", "The remaining notes are on the crystal's structure and ground state.", "Without a U, r²SCAN can turn an insulating sulfide or selenide with moments into a metal, as r²SCAN did GaV₄S₈ in our tests, though most such metals had no gap in HSE06 either.", "r²SCAN can give a metal moments that are too large, or that the real one lacks, and can choose the wrong order."], "caution": "The crystal's structure or ground state is in some doubt; see the notes after the results.", "values": {"band_gap_eV": 0.0, "gap_of_one_spin_eV": 2.04}, "structure": {"cell": {"a": 3.839, "b": 14.856, "c": 9.986}, "sites": [["Rb", "4c", 0, 0.261, 0.25], ["Mn", "4c", 0, 0.538, 0.25], ["Zr", "4a", 0, 0, 0], ["S", "4c", 0, 0.9438, 0.25], ["S", "8f", 0, 0.3826, 0.5493]], "relaxed_in": "r²SCAN", "starting_structure": "a calculated one from the Alexandria database"}, "ground_state": {"method": "r²SCAN", "program": "dft", "energy_above_hull_meV_per_atom": 16, "band_gap_eV": 0.0, "magnetic_order": "ferrimagnetic", "kind_of_order_is_decided_in_this_method": false}, "notes_on_the_results": {"notes": ["The valence and conduction bands overlap, by at least 0.60 eV.", "It is a half-metal in HSE06: the majority spin has a gap of 2.04 eV, with the Fermi level about 1.6 eV above the gap's lower edge.", "In r²SCAN it is a half-metal too.", "The remaining notes are on the crystal's structure and ground state.", "The magnetic order is undecided, since the lowest states are too close to rank with confidence."]}, "run_times": {"this_property": ["HSE06 single point with band energies (12 atoms, 81 k-points, bands at 10 k-points, spin-polarised): 95 s on 16 vCPUs (Intel Xeon).", "HSE06 single point with band energies (12 atoms, 81 k-points, bands at 10 k-points, spin-polarised): 70 s on 32 vCPUs (Intel Xeon).", "PBEsol+U single point, 2 runs (12 atoms, 10 k-points, spin-polarised): 7 to 9 s each on 4 vCPUs (Intel Xeon).", "PBEsol+U search for the lowest filling of the orbitals (12 atoms, 10 k-points, spin-polarised, light settings): 8 s on 4 vCPUs (Intel Xeon).", "Together these used 64 vCPU-minutes."]}}